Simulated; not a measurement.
{"material": "Ti₃Au on Cd₂SeTe(001)", "family": "metallic compounds on III–V and II–VI semiconductors", "design": {"semiconductor": "Cd2SeTe", "face": "(001)", "contact": "Ti3Au"}, "name": "Ti₃Au on Cd₂SeTe(001)", "semiconductor": "Cd2SeTe", "semiconductor_face": "(001)", "contact": "Ti3Au", "contact_structure": "relaxed from COD 1510314", "contact_space_group": "Pm-3n", "spin": "none, so any magnetic order is left out", "terminating_element": null, "segregated_element": null, "method": "Periodic cells of alternating semiconductor and contact, each with two interfaces and its own orientation of the contact, which takes the strain. The learned potential PET-MAD chose each cell's endings and arrangement. Our DFT code then relaxed all but the semiconductor's middle in r²SCAN (with that build's own PAW datasets, at 480 eV). That build's own runs of the bulk crystals set its energies and levels against tables of the crystals' lattices, energies of formation and HSE06 band edges. Those tables and the comparison with measurements were made beforehand, with older builds of our DFT code. A barrier joins r²SCAN's Fermi level to the bulk's HSE06 band edges through the electrostatic potential in that middle, with spin–orbit coupling in the valence edge. It and the interface energy are means of the cell's two interfaces. The interface energy is against the bulk semiconductor and the strained contact, whose strain energy is the learned potential's, at the chemical potentials given, which are in the middle of any range that is left free, and against the pure element for any added atoms. That with no reservoir has each cell at the potentials that favour it least, of those that the two crystals allow with the difference between the two mixed elements held as given. A relaxation has settled once its forces are under 0.12 eV/Å and the next step promises under 0.03 eV, or once they are under 0.35 eV/Å and two steps have gained under 0.03 eV.", "check_against_measurements": {"summary": "This method failed its comparison with measurements on such contacts. Against 47 published barriers of cleanly laid contacts on III–V crystals, nearly all pure metals and two on an antimony-covered face, it was 0.30 eV off (root mean square), and 0.19 eV too low on average. The difference between two contacts on one crystal was 0.22 eV off, which is worse than the 0.17 eV of predicting none, though the difference between two semiconductors under one metal did beat that. These compounds, the ordered alloys and interface energies are unchecked. So these values are this method's, and aren't known to be a real contact's.", "properties": {}}, "notes": ["with one cell, the barrier is that of the arrangement found, and another search could give a different one", "every interface is clean and at 0 K; the search lets the outer 3 to 4 Å of each crystal mix, which for a reactive metal can take up most or all of the contact, as that may be only 11 Å thick", "the search is short and can miss the lowest arrangement, and the barriers have no image lowering or band bending", "the k-mesh is shifted to leave out the zone's centre, so states at a band's very edge aren't sampled; a negative barrier means that the Fermi level lies in the band, and its size is rough", "VASP supplied the band edges' small steps from the k-mesh to the true extrema, and the spin–orbit shift", "the two mixed elements' chemical potentials differ as the energies of formation of CdSe and CdTe do, or as nearly as the contact allows", "Cd₂SeTe is an ordered crystal, which stands for the alloy with equal parts", "a parent compound's calculated gap is 0.2 to 0.4 eV too narrow, so this crystal's is probably narrower than the real alloy's", "the comparison with measurements above has no II–VI crystal; in a separate one, electron barriers on ZnS, ZnTe and CdTe were nearly 0.4 eV too low"], "caution": "Some of these results are doubtful; see the notes after them.", "electron_barrier_eV": -0.09, "hole_barrier_eV": 1.19, "hse06_band_gap_eV": 1.1, "interface_energy_J_per_m2": null, "interface_energy_with_no_reservoir_J_per_m2": null, "values_are": "means over the cells", "cells_without_a_result": 0, "barrier_standard_error_eV": 0.14, "barrier_standard_error_is": "from the 0.14 eV by which such a contact's cells usually scatter", "chemical_potentials_against_the_elements_eV": {"Cd": -0.55, "Se": -0.95, "Te": -0.55, "Ti": -0.27, "Au": -0.8}, "cells": [{"contact_face": "(100)", "contact_strains_percent": [-1.0, -1.0], "area_angstrom2": 101.3, "formula": "Au20Cd40Se28Te21Ti64", "electron_barrier_eV": -0.09, "hole_barrier_eV": 1.19, "interface_energy_J_per_m2": null, "rough_electron_barriers_at_the_semiconductors_upper_and_lower_faces_from_the_field_in_its_middle_eV": [-0.19, 0.01], "k_mesh": [4, 4, 1], "largest_force_eV_per_angstrom": 0.077, "relaxation_settled": true, "thickest_mixed_layer_angstrom": 0.0, "contact_atoms": 84, "contact_atoms_over_3.6_angstrom_from_the_semiconductors": 53, "structure_from_the_learned_potential": {"lattice_angstrom": [[-9.0, 4.501, 0.0], [-4.5, -9.002, 0.0], [0.03, -4.974, 41.194]], "species": ["Ti", "Ti", "Ti", "Ti", "Au", "Au", "Ti", "Au", "Ti", "Ti", "Ti", "Ti", "Ti", "Au", "Ti", "Ti", "Ti", "Ti", "Ti", "Ti", "Se", "Se", "Se", "Se", "Se", "Se", "Te", "Cd", "Cd", "Cd", "Cd", "Cd", "Te", "Te", "Te", "Te", "Te", "Cd", "Cd", "Cd", "Cd", "Cd", "Se", "Se", "Se", "Se", "Se", "Cd", "Cd", "Cd", "Cd", "Cd", "Te", "Te", "Te", "Te", "Te", "Cd", "Cd", "Cd", "Cd", "Cd", "Se", "Se", "Se", "Se", "Se", "Cd", "Cd", "Cd", "Cd", "Cd", "Te", "Te", "Te", "Te", "Te", "Cd", "Cd", "Cd", "Cd", "Cd", "Se", "Se", "Se", "Se", "Se", "Cd", "Cd", "Cd", "Cd", "Cd", "Te", "Te", "Te", "Te", "Te", "Cd", "Cd", "Cd", "Cd", "Cd", "Se", "Se", "Se", "Se", "Se", "Se", "Se", "Ti", "Ti", "Ti", "Ti", "Ti", "Ti", "Ti", "Ti", "Au", "Ti", "Ti", "Ti", "Au", "Au", "Ti", "Au", "Ti", "Ti", "Ti", "Ti", "Ti", "Ti", "Ti", "Ti", "Au", "Au", "Au", "Au", "Ti", "Ti", "Ti", "Ti", "Ti", "Ti", "Ti", "Ti", "Ti", "Ti", "Ti", "Ti", "Au", "Au", "Au", "Au", "Ti", "Ti", "Ti", "Ti", "Ti", "Ti", "Ti", "Ti", "Ti", "Ti", "Ti", "Ti", "Au", "Au", "Au", "Au", "Ti", "Ti", "Ti", "Ti"], "cartesian_positions_angstrom": [[-6.632, -6.318, -18.127], [-8.829, 0.485, -18.099], [-4.389, -1.825, -18.113], [-11.154, -4.149, -18.112], [-10.054, -1.798, -17.16], [-3.336, 0.478, -17.111], [-3.82, -6.343, -17.116], [-5.458, -4.094, -17.095], [-2.678, -4.046, -17.062], [-9.472, -6.284, -17.03], [-6.098, 0.418, -16.967], [-4.943, -8.574, -16.769], [-1.598, -1.844, -16.761], [-7.79, 2.685, -16.721], [-7.14, -1.807, -16.622], [-8.272, -4.072, -16.621], [-8.848, 0.309, -15.45], [-11.031, -3.962, -15.425], [-6.629, -6.442, -15.406], [-4.275, -1.796, -15.391], [-9.197, -2.2, -14.805], [-4.13, -7.071, -14.781], [-9.039, -5.681, -14.685], [-2.349, -0.078, -14.674], [-2.194, -3.444, -14.666], [-6.351, -0.248, -14.518], [-6.019, -3.867, -14.421], [-7.63, 2.894, -13.819], [-11.35, -3.523, -12.53], [-6.874, -6.724, -12.439], [-2.266, -1.868, -12.366], [-6.861, -2.063, -12.329], [-8.821, 2.273, -11.169], [-4.795, 2.254, -11.084], [-4.476, -6.808, -10.955], [-9.212, -2.289, -10.952], [-4.521, -2.151, -10.807], [-9.019, 0.046, -9.341], [-8.957, -4.613, -9.294], [-8.994, 4.449, -9.254], [-4.462, -4.56, -9.248], [-4.504, 0.222, -9.206], [-11.236, -4.511, -7.81], [-11.22, 0.016, -7.816], [-6.73, -4.508, -7.82], [-6.803, 0.007, -7.818], [-2.243, -0.005, -7.801], [-6.75, 2.25, -6.324], [-11.251, -2.25, -6.324], [-6.75, -6.751, -6.324], [-6.75, -2.25, -6.324], [-2.25, -2.25, -6.324], [-4.5, 2.25, -4.631], [-9.0, -2.25, -4.631], [-4.5, -6.751, -4.631], [-4.5, -2.25, -4.631], [-9.0, 2.25, -4.631], [-9.0, -4.501, -2.94], [-9.0, -0.0, -2.94], [-4.5, -4.501, -2.94], [-4.5, -0.0, -2.94], [0.0, 0.0, -2.94], [-11.251, -4.501, -1.47], [-11.251, -0.0, -1.47], [-6.75, -4.501, -1.47], [-6.75, -0.0, -1.47], [-2.25, -0.0, -1.47], [-6.75, 2.25, 0.0], [-11.251, -2.25, 0.0], [-6.75, -6.751, 0.0], [-6.75, -2.25, 0.0], [-2.25, -2.25, 0.0], [-4.5, 2.25, 1.693], [-9.0, -2.25, 1.693], [-4.5, -6.751, 1.693], [-4.5, -2.25, 1.693], [-9.0, 2.25, 1.693], [-9.0, -4.501, 3.384], [-9.0, -0.0, 3.384], [-4.5, -4.501, 3.384], [-4.5, -0.0, 3.384], [0.0, 0.0, 3.384], [-11.251, -4.501, 4.854], [-11.251, -0.0, 4.854], [-6.75, -4.501, 4.854], [-6.75, -0.0, 4.854], [-2.25, -0.0, 4.854], [-6.75, 2.25, 6.324], [-11.251, -2.25, 6.324], [-6.75, -6.751, 6.324], [-6.75, -2.25, 6.324], [-2.25, -2.25, 6.324], [-4.485, 2.232, 8.065], [-9.008, -2.221, 8.02], [-4.504, -6.786, 8.084], [-4.508, -2.259, 8.056], [-8.997, 2.249, 8.055], [-8.084, -0.019, 9.548], [-5.356, 0.019, 9.598], [-4.612, -4.485, 9.705], [-13.387, -4.561, 9.753], [-9.003, -4.476, 9.718], [-2.693, -4.84, 11.673], [-11.43, -3.93, 11.667], [-6.5, -5.198, 11.728], [-8.763, 1.606, 11.798], [-1.832, 0.365, 11.814], [-4.604, -1.555, 11.833], [-8.6, -1.879, 11.934], [-6.718, -0.13, 12.449], [-4.403, -6.777, 12.493], [-2.167, -2.287, 12.544], [-8.853, -4.441, 12.554], [-10.605, -2.257, 13.688], [-7.116, -6.794, 13.815], [-9.399, -0.016, 13.816], [-3.792, -0.064, 13.866], [-5.421, 2.18, 13.934], [-11.607, -4.539, 14.092], [-6.056, -4.57, 14.148], [-8.202, 2.162, 14.144], [-3.284, -4.5, 14.164], [-0.891, -0.096, 14.181], [-4.937, -2.257, 14.209], [-7.682, -2.327, 14.244], [-8.883, -4.61, 15.197], [-6.571, 0.011, 15.207], [-4.342, -6.802, 15.217], [-2.097, -2.299, 15.248], [-11.077, -0.628, 16.543], [-8.871, 3.907, 16.618], [-6.639, -2.844, 16.671], [-4.322, 1.626, 16.52], [-11.088, -3.405, 16.525], [-8.855, 1.057, 16.55], [-6.603, -5.686, 16.557], [-4.34, -1.157, 16.586], [-8.879, -1.724, 16.577], [-6.562, 2.747, 16.609], [-4.328, -4.004, 16.649], [-2.125, 0.534, 16.567], [-8.85, -4.563, 17.846], [-6.591, -0.036, 17.861], [-4.35, -6.797, 17.84], [-2.096, -2.3, 17.848], [-10.526, -2.287, 19.142], [-8.294, 2.182, 19.126], [-6.051, -4.568, 19.173], [-3.779, -0.03, 19.151], [-7.733, -2.293, 19.18], [-5.456, 2.201, 19.131], [-3.212, -4.553, 19.146], [-0.98, -0.039, 19.14], [-11.641, -4.516, 19.119], [-9.415, -0.061, 19.141], [-7.164, -6.796, 19.154], [-4.902, -2.27, 19.178], [-8.842, -4.528, 20.46], [-6.608, -0.062, 20.45], [-4.346, -6.798, 20.445], [-2.097, -2.3, 20.433], [-11.063, -0.63, 21.726], [-8.868, 3.906, 21.629], [-6.636, -2.843, 21.741], [-4.314, 1.627, 21.715], [-11.093, -3.41, 21.729], [-8.858, 1.062, 21.709], [-6.603, -5.687, 21.772], [-4.334, -1.15, 21.752], [-8.863, -1.728, 21.816], [-6.555, 2.751, 21.618], [-4.329, -4.001, 21.666], [-2.122, 0.528, 21.731]]}, "structure_relaxed_in_r2scan": {"lattice_angstrom": [[-9.0, 4.501, 0.0], [-4.5, -9.002, 0.0], [0.026, -4.973, 41.118]], "species": ["Ti", "Ti", "Ti", "Ti", "Au", "Au", "Ti", "Au", "Ti", "Ti", "Ti", "Ti", "Ti", "Au", "Ti", "Ti", "Ti", "Ti", "Ti", "Ti", "Se", "Se", "Se", "Se", "Se", "Se", "Te", "Cd", "Cd", "Cd", "Cd", "Cd", "Te", "Te", "Te", "Te", "Te", "Cd", "Cd", "Cd", "Cd", "Cd", "Se", "Se", "Se", "Se", "Se", "Cd", "Cd", "Cd", "Cd", "Cd", "Te", "Te", "Te", "Te", "Te", "Cd", "Cd", "Cd", "Cd", "Cd", "Se", "Se", "Se", "Se", "Se", "Cd", "Cd", "Cd", "Cd", "Cd", "Te", "Te", "Te", "Te", "Te", "Cd", "Cd", "Cd", "Cd", "Cd", "Se", "Se", "Se", "Se", "Se", "Cd", "Cd", "Cd", "Cd", "Cd", "Te", "Te", "Te", "Te", "Te", "Cd", "Cd", "Cd", "Cd", "Cd", "Se", "Se", "Se", "Se", "Se", "Se", "Se", "Ti", "Ti", "Ti", "Ti", "Ti", "Ti", "Ti", "Ti", "Au", "Ti", "Ti", "Ti", "Au", "Au", "Ti", "Au", "Ti", "Ti", "Ti", "Ti", "Ti", "Ti", "Ti", "Ti", "Au", "Au", "Au", "Au", "Ti", "Ti", "Ti", "Ti", "Ti", "Ti", "Ti", "Ti", "Ti", "Ti", "Ti", "Ti", "Au", "Au", "Au", "Au", "Ti", "Ti", "Ti", "Ti", "Ti", "Ti", "Ti", "Ti", "Ti", "Ti", "Ti", "Ti", "Au", "Au", "Au", "Au", "Ti", "Ti", "Ti", "Ti"], "cartesian_positions_angstrom": [[-6.626, -6.316, -18.057], [-8.843, 0.422, -18.082], [-4.354, -1.821, -18.047], [-11.116, -4.1, -18.093], [-10.034, -1.809, -17.119], [-3.284, 0.463, -17.05], [-3.806, -6.364, -17.126], [-5.448, -4.091, -17.041], [-2.654, -4.065, -17.078], [-9.454, -6.277, -17.037], [-6.063, 0.384, -16.99], [-4.922, -8.572, -16.727], [-1.573, -1.848, -16.722], [-7.772, 2.667, -16.825], [-7.149, -1.816, -16.662], [-8.273, -4.078, -16.635], [-8.811, 0.306, -15.451], [-11.008, -3.966, -15.428], [-6.655, -6.428, -15.376], [-4.268, -1.826, -15.361], [-9.186, -2.21, -14.746], [-4.094, -7.028, -14.758], [-9.084, -5.721, -14.67], [-2.359, -0.077, -14.621], [-2.177, -3.5, -14.653], [-6.332, -0.215, -14.526], [-5.981, -3.912, -14.344], [-7.874, 3.017, -13.929], [-11.266, -3.64, -12.521], [-6.851, -6.671, -12.437], [-2.357, -1.941, -12.36], [-6.935, -2.032, -12.374], [-8.869, 2.269, -11.175], [-4.771, 2.266, -11.028], [-4.431, -6.795, -10.955], [-9.228, -2.278, -10.88], [-4.604, -2.157, -10.78], [-9.032, 0.071, -9.308], [-8.949, -4.607, -9.25], [-8.997, 4.468, -9.276], [-4.475, -4.573, -9.242], [-4.491, 0.216, -9.184], [-11.248, -4.51, -7.79], [-11.238, 0.02, -7.789], [-6.723, -4.506, -7.779], [-6.802, 0.012, -7.798], [-2.227, -0.008, -7.779], [-6.75, 2.25, -6.324], [-11.251, -2.25, -6.324], [-6.75, -6.751, -6.324], [-6.75, -2.25, -6.324], [-2.25, -2.25, -6.324], [-4.5, 2.25, -4.631], [-9.0, -2.25, -4.631], [-4.5, -6.751, -4.631], [-4.5, -2.25, -4.631], [-9.0, 2.25, -4.631], [-9.0, -4.501, -2.94], [-9.0, 0.0, -2.94], [-4.5, -4.501, -2.94], [-4.5, 0.0, -2.94], [0.0, 0.0, -2.94], [-11.251, -4.501, -1.47], [-11.251, 0.0, -1.47], [-6.75, -4.501, -1.47], [-6.75, 0.0, -1.47], [-2.25, 0.0, -1.47], [-6.75, 2.25, 0.0], [-11.251, -2.25, 0.0], [-6.75, -6.751, 0.0], [-6.75, -2.25, 0.0], [-2.25, -2.25, 0.0], [-4.5, 2.25, 1.693], [-9.0, -2.25, 1.693], [-4.5, -6.751, 1.693], [-4.5, -2.25, 1.693], [-9.0, 2.25, 1.693], [-9.0, -4.501, 3.384], [-9.0, 0.0, 3.384], [-4.5, -4.501, 3.384], [-4.5, 0.0, 3.384], [0.0, 0.0, 3.384], [-11.251, -4.501, 4.854], [-11.251, 0.0, 4.854], [-6.75, -4.501, 4.854], [-6.75, 0.0, 4.854], [-2.25, 0.0, 4.854], [-6.75, 2.25, 6.324], [-11.251, -2.25, 6.324], [-6.75, -6.751, 6.324], [-6.75, -2.25, 6.324], [-2.25, -2.25, 6.324], [-4.486, 2.27, 8.044], [-9.002, -2.198, 7.991], [-4.505, -6.758, 8.064], [-4.507, -2.223, 8.051], [-9.001, 2.267, 8.047], [-8.076, -0.01, 9.575], [-5.323, 0.086, 9.658], [-4.604, -4.466, 9.732], [-13.439, -4.521, 9.775], [-8.988, -4.435, 9.745], [-2.674, -4.844, 11.638], [-11.445, -3.944, 11.68], [-6.509, -5.187, 11.722], [-8.726, 1.64, 11.806], [-1.883, 0.38, 11.781], [-4.629, -1.603, 11.837], [-8.563, -1.914, 11.894], [-6.727, -0.097, 12.46], [-4.371, -6.802, 12.517], [-2.149, -2.303, 12.566], [-8.902, -4.495, 12.554], [-10.571, -2.292, 13.731], [-7.131, -6.811, 13.835], [-9.396, -0.028, 13.846], [-3.793, -0.063, 13.889], [-5.426, 2.183, 14.004], [-11.622, -4.553, 14.114], [-6.058, -4.587, 14.162], [-8.225, 2.162, 14.17], [-3.283, -4.514, 14.153], [-0.906, -0.094, 14.16], [-4.931, -2.254, 14.232], [-7.685, -2.327, 14.236], [-8.874, -4.566, 15.185], [-6.598, -0.014, 15.197], [-4.339, -6.804, 15.192], [-2.097, -2.305, 15.223], [-11.089, -0.622, 16.526], [-8.877, 3.906, 16.591], [-6.631, -2.856, 16.651], [-4.315, 1.627, 16.521], [-11.092, -3.416, 16.53], [-8.848, 1.062, 16.557], [-6.604, -5.685, 16.557], [-4.345, -1.158, 16.587], [-8.87, -1.736, 16.567], [-6.575, 2.759, 16.596], [-4.325, -4.006, 16.621], [-2.118, 0.526, 16.547], [-8.844, -4.57, 17.837], [-6.579, -0.04, 17.844], [-4.352, -6.797, 17.814], [-2.101, -2.3, 17.82], [-10.532, -2.297, 19.102], [-8.297, 2.178, 19.106], [-6.048, -4.572, 19.147], [-3.775, -0.048, 19.14], [-7.733, -2.297, 19.152], [-5.456, 2.198, 19.102], [-3.219, -4.557, 19.126], [-0.975, -0.042, 19.112], [-11.643, -4.518, 19.102], [-9.418, -0.059, 19.101], [-7.154, -6.795, 19.138], [-4.9, -2.281, 19.149], [-8.844, -4.534, 20.437], [-6.61, -0.062, 20.418], [-4.343, -6.799, 20.42], [-2.092, -2.303, 20.41], [-11.069, -0.622, 21.692], [-8.871, 3.908, 21.608], [-6.623, -2.846, 21.706], [-4.319, 1.623, 21.668], [-11.089, -3.406, 21.68], [-8.861, 1.058, 21.657], [-6.59, -5.687, 21.718], [-4.334, -1.167, 21.695], [-8.865, -1.727, 21.752], [-6.565, 2.752, 21.583], [-4.322, -4.007, 21.651], [-2.115, 0.521, 21.697]]}}], "notes_on_the_results": {"why_null": "Values of interface_energy_J_per_m2 and interface_energy_with_no_reservoir_J_per_m2 that aren't known to be sound are left out.", "notes": ["in cell 1 the two interfaces together are rich in the semiconductor's anions, as the search could choose among a face's endings and add atoms; a real contact with fewer to draw on could have another barrier", "at electron barriers under 0.14 eV the Fermi level is inside r²SCAN's own conduction band, whose electrons may hold the barrier up", "the search could add or remove atoms at the chemical potentials given, as if from a reservoir", "along (001) this ordered alloy is a stack of pure planes, and the search tried only three of each face's four endings, so which parent compound's layer meets the contact, and a surplus of up to a plane, may come from that limit or from only a slight preference"]}, "run_times": ["structure search with the learned potential PET-MAD (173 atoms): 643 s on 16 vCPUs (Intel Xeon).", "r²SCAN relaxation of a contact's cell in our DFT code (173 atoms): 549 s on 32 vCPUs (Intel Xeon).", "r²SCAN single point of a contact's cell in our DFT code (173 atoms): 194 s on 60 vCPUs (AMD EPYC).", "r²SCAN single point of the bulk semiconductor in our DFT code (4 atoms): 23 s on 16 vCPUs (Intel Xeon).", "r²SCAN single points of the bulk references in our DFT code, 4 runs (1 to 8 atoms): 4 to 8 s each on 8 vCPUs (AMD EPYC).", "r²SCAN single points of the bulk references in our DFT code, 3 runs (2 to 3 atoms): 4 to 6 s each on 16 vCPUs (AMD EPYC)."]}